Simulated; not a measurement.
{"conductor": "Al3Sc (L12)", "space_group": "Pm-3m (221)", "shape": "a free-standing (111) film", "atoms_in_the_bare_cut's_repeat": "Al15Sc5", "cover_on_the_upper_face": "F", "nominal_thickness_nm_at_r²SCAN's_lattice": 1.18, "series": ["The (111) films of Al3Sc (L12), with F on the upper face", "Covers on the 1.18 nm (111) film of Al3Sc (L12)"], "about": "The ballistic conductance counts the channels that are open along the current, with the atoms at rest. It's the most that this perfect periodic structure could pass, with ideal contacts, and isn't a resistivity: a real line conducts far less once it's longer than a mean free path, and roughness can scatter its surface's states most.", "method": "Plane-wave PAW DFT in VASP, in r²SCAN, PBEsol and RPBE, at 450 eV, with the datasets F, Al and Sc_sv, about 13 Å of vacuum and no dipole correction. The structure is r²SCAN's, and in PBEsol and RPBE it's scaled evenly to that method's own bulk volume, without being relaxed again. The self-consistent run, which gives the work function, has a Gaussian smearing of 0.06 eV, and k-points that span 60 Å or more. In its fixed potential we took the bands and their slopes at 130 k-points in r²SCAN. Our own script then continued each level linearly across its cell of that mesh, found the chemical potential at 300 K, and averaged the number of open channels over the electrons' energies. The bulk's values are calculated likewise, along the same direction. The nominal thickness is that of a layer that holds the conductor's atoms at the bulk's mean volume for an atom. The adsorption energy is over the bare film and half of a molecule of F2, at 0 K and with no zero-point energy, so a negative one binds. 1 fΩ m² is 10⁻¹⁵ Ω m², and one quantum is 77.5 µS.", "structure_found_by": "It's a flat cut through the crystal. It keeps r²SCAN's bulk lattice along its plane, in the shortest repeat. PBEsol relaxed all its atoms, both as cut and from a shaken start with no symmetry. The shaken one ended no lower, to within 7 meV, so r²SCAN then relaxed the other. Longer repeats and other packings weren't searched, so it needn't be the lowest form, and a real film might reconstruct or break up. One F atom in each repeat was then set on the upper face at 6 places in turn, and the whole film was shaken and relaxed in PBEsol. Those ended up to 0.55 eV apart, and r²SCAN relaxed the lowest, in any symmetry that it nearly had and that cost it no energy. It did the same for the next that was over 0.02 eV higher, and this is the lower of the two. Other coverages, other orders and starts beneath the face weren't tried. The cover has one atom in each repeat of the bare film, or 3.5 per nm². It's perfectly ordered, so it changes the bands but scatters nothing. Its atoms lie 5.8 Å apart, in rows that are 5.0 Å apart and run at 60° to [10-1] and 30° to [1-21]. r²SCAN's relaxation has 0.1 eV of smearing, and k-points that span 40 Å or more. With those it also tried a start with parallel moments and one with mixed signs. No moment of 0.1 μB stayed that lowers the cell by 3 meV, so the final runs start with no spin.", "tests": "Our sums gave free electrons' exact conductance within 1% in one, two and three dimensions, but they can miscount at a node or a small gap, usually upwards, unless the mesh there is very fine. Several metals' bulk conductances are within about 1% of those that a second code, our DFT code, gave by another method, and CoSi's and CuAl2's within 3%. A finer mesh moved most tested bulks' by at most about 1%. In seven films, of Cu, Ru, Mo, NiAl, MoP, CoSi and NbAs, a cutoff of 600 eV, 5 Å more vacuum, denser k-points or a finer mesh for the bands moved r²SCAN's conductance by at most 1.1%, its excess energy by 0.4% and its work function by 0.03 eV (0.7%). ", "lab_check": "The conductance hasn't been checked against measurements. The work functions missed our check, on 24 clean faces of ten elements, in films of 1.5 nm or more, against Derry, Kern and Worth's recommended values (as arXiv:1902.07811 quotes them). On average r²SCAN's were 0.28 eV (5.9%) off, PBEsol's 0.20 eV (4.2%) and RPBE's 0.41 eV (8.7%), mostly too low, where our mark was 5%. Their changes between faces were 38 to 43% off, against a mark of 35%, though about 89% had the right sign.", "results": {"r²SCAN": {"ballistic_conductance_along": {"[10-1]": {"in_quanta_of_2e2_over_h_per_nm_of_width": 4.8, "per_area_of_the_cross_section_per_fOhm_m2": 0.316, "the_bulk's_per_fOhm_m2": 0.571, "over_the_bulk's": 0.552, "over_the_bare_film's": 0.928, "quanta_with_the_chemical_potential_shifted_by_eV": {"-0.2": 5.2, "-0.1": 4.33, "+0.1": 4.26, "+0.2": 4.39}, "conductivity_over_the_bulk's_if_all_states_had_one_lifetime": 0.232}, "[1-21]": {"in_quanta_of_2e2_over_h_per_nm_of_width": 4.41, "per_area_of_the_cross_section_per_fOhm_m2": 0.29, "the_bulk's_per_fOhm_m2": 0.562, "over_the_bulk's": 0.515, "over_the_bare_film's": 0.854, "quanta_with_the_chemical_potential_shifted_by_eV": {"-0.2": 5.18, "-0.1": 4.09, "+0.1": 4.65, "+0.2": 4.8}, "conductivity_over_the_bulk's_if_all_states_had_one_lifetime": 0.206}}, "density_of_states_at_the_chemical_potential_per_eV_and_atom_of_the_conductor": 0.419, "the_bulk's_density_of_states": 0.291, "mean_of_the_two_faces'_work_functions_eV": 4.34, "adsorption_energy_eV_per_atom": -4.64}, "PBEsol": {"lengths_scaled_by": 0.9967, "ballistic_conductance_along": {"[10-1]": {"in_quanta_of_2e2_over_h_per_nm_of_width": 4.81, "per_area_of_the_cross_section_per_fOhm_m2": 0.317, "the_bulk's_per_fOhm_m2": 0.576, "over_the_bulk's": 0.55, "over_the_bare_film's": 0.907, "quanta_with_the_chemical_potential_shifted_by_eV": {"-0.2": 5.5, "-0.1": 4.4, "+0.1": 4.26, "+0.2": 4.65}, "conductivity_over_the_bulk's_if_all_states_had_one_lifetime": 0.228}, "[1-21]": {"in_quanta_of_2e2_over_h_per_nm_of_width": 4.53, "per_area_of_the_cross_section_per_fOhm_m2": 0.298, "the_bulk's_per_fOhm_m2": 0.567, "over_the_bulk's": 0.527, "over_the_bare_film's": 0.855, "quanta_with_the_chemical_potential_shifted_by_eV": {"-0.2": 5.41, "-0.1": 4.21, "+0.1": 4.79, "+0.2": 5.04}, "conductivity_over_the_bulk's_if_all_states_had_one_lifetime": 0.209}}, "density_of_states_at_the_chemical_potential_per_eV_and_atom_of_the_conductor": 0.457, "the_bulk's_density_of_states": 0.31, "mean_of_the_two_faces'_work_functions_eV": 4.32, "adsorption_energy_eV_per_atom": -4.39}, "RPBE": {"lengths_scaled_by": 1.0122, "ballistic_conductance_along": {"[10-1]": {"in_quanta_of_2e2_over_h_per_nm_of_width": 4.73, "per_area_of_the_cross_section_per_fOhm_m2": 0.307, "the_bulk's_per_fOhm_m2": 0.562, "over_the_bulk's": 0.547, "over_the_bare_film's": 0.897, "quanta_with_the_chemical_potential_shifted_by_eV": {"-0.2": 5.51, "-0.1": 4.34, "+0.1": 4.22, "+0.2": 4.58}, "conductivity_over_the_bulk's_if_all_states_had_one_lifetime": 0.232}, "[1-21]": {"in_quanta_of_2e2_over_h_per_nm_of_width": 4.49, "per_area_of_the_cross_section_per_fOhm_m2": 0.291, "the_bulk's_per_fOhm_m2": 0.556, "over_the_bulk's": 0.524, "over_the_bare_film's": 0.853, "quanta_with_the_chemical_potential_shifted_by_eV": {"-0.2": 5.41, "-0.1": 4.22, "+0.1": 4.61, "+0.2": 4.88}, "conductivity_over_the_bulk's_if_all_states_had_one_lifetime": 0.215}}, "density_of_states_at_the_chemical_potential_per_eV_and_atom_of_the_conductor": 0.459, "the_bulk's_density_of_states": 0.328, "mean_of_the_two_faces'_work_functions_eV": 4.18, "adsorption_energy_eV_per_atom": -4.14}}, "agreement_on_the_conductance_per_area": {"[10-1]": {"range_across_methods_as_percent_of_their_mean": 3, "it_is": "below the bulk's in every method"}, "[1-21]": {"range_across_methods_as_percent_of_their_mean": 3, "it_is": "below the bulk's in every method"}}, "inside_the_film": {"about": "In r²SCAN. The shares of the conductance along [10-1] weigh each state by its projections on the atoms' spheres, which favour d orbitals.", "layers": 5, "spacings_of_the_top_layers_in_the_bulk_and_here_A": [[2.359, 2.382], [2.359, 2.377], [2.359, 2.383]], "the_cover": {"atoms_per_nm2": 3.5, "height_over_the_conductor's_highest_atom_A": 1.27, "bonds_within_1.25_times_its_shortest_A": {"Al": [1.81], "Sc": [2.13]}, "percent_of_the_conductance": 1.2}, "percent_of_the_conductance_by_layer_from_the_top": [["Al3Sc", 21.5], ["Al3Sc", 18.8], ["Al3Sc", 16.2], ["Al3Sc", 20.1], ["Al3Sc", 22.3]]}, "structure_in_r²SCAN": {"repeat_A": [[5.7793, 0.0, 0.0], [2.8897, 5.005, 0.0]], "currents'_directions": {"[10-1]": [1.0, 0.0, 0.0], "[1-21]": [0.0, -1.0, 0.0]}, "atoms_A": [["Al", 7.183, 4.119, 7.373], ["Al", 5.764, 1.659, 7.368], ["Al", 4.343, 4.125, 7.37], ["Sc", 2.872, 1.634, 7.521], ["Al", 4.336, 2.482, 9.809], ["Al", 2.871, -0.057, 9.818], ["Al", 1.395, 2.485, 9.806], ["Sc", -0.019, -0.033, 9.883], ["Al", 1.424, 0.802, 12.211], ["Al", 2.87, 3.29, 12.202], ["Al", 4.314, 0.796, 12.22], ["Sc", 5.755, 3.297, 12.215], ["Al", 7.239, 4.174, 14.547], ["Al", 5.758, 1.716, 14.663], ["Al", 4.294, 4.133, 14.581], ["Sc", 2.848, 1.622, 14.564], ["Al", 4.236, 2.561, 16.932], ["Al", 3.019, -0.179, 16.86], ["Al", 1.532, 2.595, 17.083], ["Sc", 0.063, 0.072, 17.006], ["F", 1.018, 1.419, 18.355]]}, "run_times": ["r²SCAN relaxation of a bulk crystal, in VASP (4 atoms): 21 s on 16 vCPUs (AMD EPYC).", "r²SCAN bands of a bulk crystal, in VASP (4 atoms): 249 s on 32 vCPUs (Intel Xeon).", "PBEsol relaxation of a bulk crystal, in VASP, 2 runs (4 atoms): 11 to 19 s each on 16 vCPUs (AMD EPYC).", "PBEsol bands of a bulk crystal, in VASP (4 atoms): 132 s on 32 vCPUs (AMD EPYC).", "RPBE relaxation of a bulk crystal, in VASP, 2 runs (4 atoms): 11 to 17 s each on 16 vCPUs (AMD EPYC).", "RPBE bands of a bulk crystal, in VASP (4 atoms): 50 s on 32 vCPUs (AMD EPYC).", "PBEsol relaxation of a film, in VASP, 10 runs (20 to 21 atoms): 142 to 1,539 s each on 32 vCPUs (AMD EPYC, Intel Xeon).", "r²SCAN relaxation of a film, in VASP, 3 runs (20 to 21 atoms): 319 to 1,121 s each on 32 vCPUs (AMD EPYC).", "r²SCAN single point of a film, in VASP, 7 runs (20 to 21 atoms): 277 to 1,296 s each on 32 vCPUs (AMD EPYC).", "r²SCAN bands of a film, in VASP, 2 runs (20 to 21 atoms): 994 to 4,036 s each on 32 vCPUs (AMD EPYC).", "r²SCAN single point of a bulk crystal, in VASP (4 atoms): 198 s on 16 vCPUs (AMD EPYC).", "PBEsol bands of a film, in VASP, 2 runs (20 to 21 atoms): 311 to 1,328 s each on 32 vCPUs (AMD EPYC).", "PBEsol single point of a bulk crystal, in VASP (4 atoms): 56 s on 16 vCPUs (AMD EPYC).", "RPBE bands of a film, in VASP, 2 runs (20 to 21 atoms): 359 to 1,200 s each on 32 vCPUs (AMD EPYC).", "RPBE single point of a bulk crystal, in VASP (4 atoms): 57 s on 16 vCPUs (Intel Xeon).", "r²SCAN relaxation of a molecule, in VASP, 2 runs (2 atoms): 22 to 31 s each on 16 vCPUs (AMD EPYC).", "r²SCAN single point of a molecule, in VASP (2 atoms): 42 s on 16 vCPUs (AMD EPYC).", "PBEsol single point of a film, in VASP (20 atoms): 139 s on 32 vCPUs (AMD EPYC).", "PBEsol relaxation of a molecule, in VASP, 2 runs (2 atoms): 6 to 47 s each on 16 vCPUs (AMD EPYC).", "PBEsol single point of a molecule, in VASP (2 atoms): 12 s on 16 vCPUs (AMD EPYC).", "RPBE single point of a film, in VASP (20 atoms): 87 s on 32 vCPUs (AMD EPYC).", "RPBE relaxation of a molecule, in VASP, 2 runs (2 atoms): 8 to 17 s each on 16 vCPUs (AMD EPYC).", "RPBE single point of a molecule, in VASP (2 atoms): 12 s on 16 vCPUs (AMD EPYC)."]}